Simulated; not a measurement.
{"formula": "Sr2MgRh2", "space_group": "Immm", "property": "plasma frequency and Fermi velocity", "method": {"name": "r²SCAN", "program": "The DFT code and BoltzTraP2 26.3.1", "known_error": "In our tests on 28 metals, its plasma frequencies missed the measured ones by 13% in the median and were mostly too high, most of all in the magnets Fe and FeSn, at 1.7 and 2.6 times the measured."}, "notes": ["BoltzTraP2 interpolated the bands from 1976 irreducible k-points. The sums over the Fermi surface are at 300 K, without spin–orbit coupling. The plasma frequency is Drude's, unscreened. All electrons are taken to have one mean free path λ, which isn't calculated. Correlations that make electrons heavier are left out."], "structure": {"cell": {"a": 4.255, "b": 6.01, "c": 9.338}, "sites": [["Sr", "4i", 0, 0, 0.3005], ["Mg", "2b", 0, 0.5, 0.5], ["Rh", "4g", 0, 0.2711, 0]], "relaxed_in": "r²SCAN", "starting_structure": "a calculated one from the Alexandria database"}, "values": {"plasma_frequency_eV": 3.84, "rms_fermi_velocity_1e5_m_per_s": 5.92, "resistivity_times_mean_free_path_1e-16_ohm_m2": 20.4, "lowest_plasma_frequency_eV": 3.17, "highest_plasma_frequency_eV": 4.44, "resistivity_times_mean_free_path_along_best_axis_1e-16_ohm_m2": 16.8, "resistivity_times_mean_free_path_along_worst_axis_1e-16_ohm_m2": 28.2}, "ground_state": {"method": "r²SCAN", "program": "dft", "energy_above_hull_meV_per_atom": 9, "magnetic_order": "none"}, "notes_on_the_results": {"notes": ["The plasma frequency is 4.44 eV along b, 3.81 along a and 3.17 along c, with a root mean square of 3.84. On their own k-mesh, these sums have 0.39 states per eV and atom at the Fermi level.", "The resistivity times λ is 16.8 × 10⁻¹⁶ Ω m² along b, 19.2 along a and 28.2 along c, with a harmonic mean of 20.4."]}, "run_times": {"this_property": ["r²SCAN single point with band energies, 2 runs (5 atoms, 540 k-points): 15 s (bands at 112 k-points) and 19 s (bands at 283 k-points) on 4 vCPUs (AMD EPYC).", "r²SCAN single point with band energies, 5 runs (5 atoms, 540 k-points): from 6 s (bands at 320 k-points) to 17 s (bands at 1,976 k-points) on 16 vCPUs (AMD EPYC), summing to 47 s.", "BoltzTraP2, band interpolation and Boltzmann transport, 4 runs (5 atoms, 5 bands): from 8 s (112 irreducible k-points) to 32 s (1,976 irreducible k-points) on 4 vCPUs (AMD EPYC), summing to 61 s.", "Together these used 19 vCPU-minutes."]}}